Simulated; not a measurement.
{"formula": "GdPd", "space_group": "Cmcm", "property": "relaxed structure and ground state", "method": {"name": "rVV10", "program": "VASP 6.6.1", "in_general": "The crystal is relaxed with density functional theory in VASP, a plane-wave PAW code, using rVV10, a nonlocal van der Waals functional, with spin. DFT starts from a learned potential's guess (PET-MAD or PET-OMat) where that lies near the starting structure, and from the starting structure too where the guess goes far. A few collinear magnetic orders are tried wherever a moment survives, and the relaxation keeps the starting symmetry unless such an order lowers it. All this is at 0 K, for perfectly ordered crystals, without zero-point energy, spin–orbit coupling or a Hubbard U. VASP gives the energies, forces and stresses, and our own optimiser moves the atoms and the cell, with the stress corrected for the finite cutoff."}, "caution": "Some of these results are doubtful; see the notes after them.", "structure": {"cell": {"a": 3.802, "b": 10.812, "c": 4.581}, "sites": [["Gd", "4c", 0, 0.137, 0.25], ["Pd", "4c", 0, 0.4117, 0.25]], "relaxed_in": "rVV10", "starting_structure": "a measured one from the Crystallography Open Database", "before_relaxation": {"space_group": "Cmcm", "cell": {"a": 3.736, "b": 10.55, "c": 4.548}, "sites": [["Gd", "4c", 0, 0.14, 0.25], ["Pd", "4c", 0, 0.415, 0.25]]}}, "values": {"volume_Å3_per_atom": 23.54, "density_g_per_cm3": 9.3, "formation_energy_eV_per_atom": -0.881, "band_gap_eV": 0.0, "magnetic_order": "antiferromagnetic", "net_spin_moment_μB_per_formula_unit": 0.0, "largest_atomic_spin_moment_μB": 6.96}, "measured": ["Measured at an unlisted temperature: a = 3.736 Å, b = 10.550 Å and c = 4.548 Å (Comptes Rendus Hebdomadaires des Seances de l'Academie des Sciences, Serie B 266, 1483, 1968; COD 1522695). The relaxed volume is 5.0% larger. In the measured cell, the relaxed fractional coordinates put every atom within 0.04 Å of its measured place."], "notes_on_the_results": {"notes": ["Relaxed GdPd: space group Cmcm, 4 atoms in the primitive cell, 23.54 Å³ per atom, 9.30 g/cm³", "Neighbours: Gd has 7 Pd (1 at 2.97, 4 at 3.02 and 2 at 3.09 Å) and 8 Gd (2 at 3.74, 2 at 3.80 and 4 at 3.85 Å). Pd has 7 Gd (1 at 2.97, 4 at 3.02 and 2 at 3.09 Å) and 2 Pd at 2.98 Å.", "Formation energy: −0.881 eV per atom, from hcp Gd (space group P6_3/mmc, antiferromagnetic in rVV10, unlike the real metal) and fcc Pd (space group Fm-3m, ferromagnetic in rVV10, unlike the real metal).", "Magnetism: undecided, since the lowest states are too close to rank with confidence. One has a net moment of 7.2 μB per formula unit, and the results here are for another, which is antiferromagnetic, with no net moment. Spins are opposed in all of the Gd–Gd pairs at 3.74 Å and in all at 3.80 Å. The spins form (110) layers 1.0 to 2.6 Å apart, two up and two down. The moments within atomic spheres, whose radii are about 0.4 of each atom's shortest bond and so grow with it, are Gd ±6.96 μB.", "This is the lowest state found from nine collinear starts. On the structure relaxed from parallel spins, rougher runs with fewer k-points give the states these energies in meV per Gd, by the share of Gd–Gd pairs that are opposed: this order (all at 3.73 Å, all at 3.82 Å, half at 3.85 Å and half at 5.71 Å), −4.4; all at 3.73 Å, none at 3.82 Å, all at 3.85 Å and none at 5.71 Å, −3.8; half at 3.73 Å, all at 3.82 Å, half at 3.85 Å and half at 5.71 Å, −2.4; none at 3.73 Å, none at 3.82 Å, all at 3.85 Å and all at 5.71 Å, −0.9; parallel, 0. With each relaxed and with the full k-points, this state lies 4.2 meV per Gd below parallel spins. The list leaves out further states, from +0.1 up.", "This order strains the crystal by up to 0.3%, which is averaged out in the structure above.", "Band gap (rVV10): none, so it is a metal. The density of states at the Fermi level, averaged over about 0.1 eV, is 0.82 per eV per atom."]}, "run_times": {"this_calculation": ["VASP, rVV10 single point, 14 runs (spin-polarised): from 45 s (4 atoms, 48 k-points, light settings) to 29 min (8 atoms, 640 k-points) on 16 vCPUs, summing to 69 min.", "The learned potential PET-OMat, finite-difference Hessian to precondition DFT's relaxation, 5 runs: from 8 s (4 atoms) to 14 s (8 atoms) on 4 vCPUs (Intel Xeon), summing to 49 s.", "VASP, rVV10 relaxation, 5 runs (spin-polarised): from 4.9 min (4 atoms, 200 k-points, 4 steps) to 75 min (8 atoms, 640 k-points, 3 steps) on 16 vCPUs, summing to 2.2 h.", "VASP, rVV10 single point with band energies (8 atoms, 640 k-points, bands at 198 k-points, spin-polarised): 35 min on 16 vCPUs (Intel Xeon).", "Together these used 62 vCPU-hours."]}}